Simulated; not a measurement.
{"formula": "BaLaAgTe2Se", "space_group": "Cmcm", "property": "Seebeck coefficient against doping and temperature", "of": {"carriers": "electrons"}, "method": {"name": "Boltzmann equation at a constant relaxation time, on HSE06's bands with spin–orbit coupling, as our own script fitted them to its levels and r²SCAN's", "program": "The DFT code and BoltzTraP2 26.3.1", "known_error": "In our only tests with gaps over 1 eV in r²SCAN, on three oxides and TiCoSb, whose gaps reach 2.2 eV, it fell short of all 14 measured coefficients, typically by a third. Our checks add no k-points between the lines that a note describes, so a value can occasionally be off by several times what they show, above all where many bands cross near an edge, as in a supercell."}, "notes": ["Each mass is that of one parabolic band with as many electrons and the same conductivity or Seebeck coefficient.", "The values without an axis are for grains of all orientations side by side.", "While one sign of carrier conducts, the coefficient depends on how the relaxation time changes with energy, and not on its length. The second set of values has scattering in proportion to the density of states, which in doped crystals missed measurements by more, nearly always falling short, and sometimes had the wrong sign.", "The highest power factor is sought among the dopings of 10¹⁷ to 10²¹ per cm³ that give the coefficient the carriers' own sign, and leave the Fermi level within 0.5 eV of the gap.", "Doping only moves the Fermi level in the static crystal's bands, which is crude at 10²¹ per cm³. Phonon drag and polarons are left out, and whether the crystal can be so doped or so heated isn't calculated.", "The remaining notes are on the crystal's structure and ground state.", "r²SCAN+rVV10 puts Cu's and Ag's filled d levels too high, so such a compound's gap is typically 0.6 to 1.1 eV too narrow, and can close.", "With spin–orbit coupling a gap in r²SCAN+rVV10 is usually too narrow, so it needn't be nearer the real one than the gap without."], "caution": "Some of these results are doubtful; see the notes after them.", "values": {"net_doping_per_cm3": [1e+18, 1e+19, 1e+20, 1e+21], "seebeck_coefficient_microvolt_per_K": {"300 K": [-419, -227, -77, null], "600 K": [-511, -315, -138, null], "900 K": [-567, -370, -185, -60]}, "seebeck_coefficient_with_scattering_by_density_of_states_microvolt_per_K": {"300 K": [-375, -185, -46, null], "600 K": [-459, -264, -93, null], "900 K": [-510, -313, -130, -24]}, "seebeck_coefficient_by_axis_microvolt_per_K": {"a": {"300 K": [-422, -230, -80, null], "600 K": [-516, -320, -144, null], "900 K": [-575, -378, -194, -72]}, "b": {"300 K": [-418, -226, -75, null], "600 K": [-507, -311, -134, null], "900 K": [-559, -362, -176, -36]}, "c": {"300 K": [-415, -222, -72, null], "600 K": [-502, -306, -130, null], "900 K": [-556, -359, -174, -49]}}, "conductivity_over_relaxation_time_1e18_per_ohm_m_s": {"300 K": [0.052, 0.52, 5.0, null], "600 K": [0.05, 0.5, 4.8, null], "900 K": [0.048, 0.48, 4.6, 36]}, "conductivity_over_relaxation_time_by_axis_1e18_per_ohm_m_s": {"a": {"300 K": [0.077, 0.78, 7.7, null], "600 K": [0.077, 0.77, 7.6, null], "900 K": [0.075, 0.75, 7.4, 67]}, "b": {"300 K": [0.046, 0.46, 4.3, null], "600 K": [0.043, 0.43, 4.1, null], "900 K": [0.04, 0.4, 3.8, 23]}, "c": {"300 K": [0.034, 0.34, 3.0, null], "600 K": [0.031, 0.31, 2.8, null], "900 K": [0.028, 0.28, 2.6, 17]}}, "undoped_seebeck_coefficient_microvolt_per_K": {"900 K": -88}, "undoped_seebeck_coefficient_with_scattering_by_density_of_states_microvolt_per_K": {"900 K": -405}, "undoped_seebeck_coefficient_by_axis_microvolt_per_K": {"a": {"900 K": -127}, "b": {"900 K": 123}, "c": {"900 K": -438}}, "undoped_conductivity_over_relaxation_time_1e18_per_ohm_m_s": {"900 K": 0.00065}, "undoped_conductivity_over_relaxation_time_by_axis_1e18_per_ohm_m_s": {"a": {"900 K": 0.001}, "b": {"900 K": 0.00067}, "c": {"900 K": 0.00029}}, "undoped_carriers_of_each_sign_per_cm3": {"900 K": 7600000000000000.0}, "fermi_level_above_the_conduction_band_bottom_eV": {"300 K": [-0.06, 0.01, 0.13, null], "600 K": [-0.18, -0.05, 0.11, null], "900 K": [-0.32, -0.14, 0.08, 0.5]}, "conductivity_mass_in_electron_masses": {"300 K": [0.54, 0.54, 0.57, null], "600 K": [0.56, 0.56, 0.59, null], "900 K": [0.59, 0.59, 0.61, 0.78]}, "seebeck_mass_in_electron_masses": {"300 K": [0.56, 0.56, 0.57, null], "600 K": [0.57, 0.57, 0.59, null], "900 K": [0.59, 0.59, 0.6, 0.68]}, "highest_power_factor_over_relaxation_time_1e10_W_per_m_K2_s": {"300 K": 3.3, "600 K": 9.2, "900 K": 17}, "doping_at_that_power_factor_per_cm3": {"300 K": 4e+19, "600 K": 1e+20, "900 K": 2e+20}, "seebeck_coefficient_at_that_power_factor_microvolt_per_K": {"300 K": -131, "600 K": -131, "900 K": -129}, "gap_of_these_bands_eV": 1.44}, "structure": {"cell": {"a": 4.563, "b": 14.907, "c": 11.25}, "sites": [["Ag", "4c", 0, 0.4738, 0.25], ["Ba", "4c", 0, 0.7347, 0.25], ["La", "4a", 0, 0, 0], ["Te", "8f", 0, 0.3538, 0.0596], ["Se", "4c", 0, 0.0745, 0.25]], "relaxed_in": "r²SCAN+rVV10", "starting_structure": "a calculated one from the Open Quantum Materials Database"}, "ground_state": {"method": "r²SCAN+rVV10", "program": "dft", "energy_above_hull_meV_per_atom": 0, "magnetic_order": "none"}, "notes_on_the_results": {"notes": ["The bands are r²SCAN's, corrected by a fit to HSE06's own levels at 36 k-points. Near the edges the fit misses a point that is left out of it by about 6 meV, on average.", "The bands have a gap of 1.44 eV, against a gap of 1.21 eV in r²SCAN with spin–orbit coupling. HSE06 places f bands only roughly, so these results would be unreliable if the narrow f bands of La lay near a band edge, which this calculation doesn't tell.", "Within 0.3 eV of their bottom, the conduction bands have minima at the zone-boundary point k = (0, 1, 0) (one valley). Here k is in the reciprocal axes of the conventional cell. Valleys with a barrier of under 15 meV between them count as one. Where two bands cross, the interpolation can make the crossing look like a valley.", "The sums count the calculated bands' states within 1.2 eV of the band edges, with BoltzTraP2's limit on the Fermi function's argument (fd._FD_XMAX) set to 60. For the second set, our script finds the mean squared velocity at each energy in bins of 0.005 meV, on up to eight randomly shifted k-meshes.", "BoltzTraP2 interpolated the bands from 320 k-points that symmetry leaves distinct, and misses further points near the edges by about 1 meV. The crystal's lattice planes lie up to 11.3 Å apart, so each k-point near a band edge was put on a line of 12 across the zone, at right angles to those planes. As a check, the sums were repeated with lines of half as many, and with a Fourier series that is smoother from one line to the next, each time with other random shifts. That changes the given tables of Seebeck coefficients and conductivities by 5% or less, with a coefficient's size taken as at least 86 μV/K and at most 500.", "The undoped values hang on the gap, and the coefficient above all on the assumption that electrons and holes have the same relaxation time. At 900 K they hold only for a perfect crystal, since a real one's defects can outnumber so few carriers. At 300 and 600 K so few carriers cross the gap that they aren't given.", "A null Seebeck coefficient at one doping is where the Fermi level would lie over 0.5 eV beyond the gap, which wasn't calculated."]}, "run_times": {"this_property": ["r²SCAN single point, 2 runs (12 atoms): 11 s (24 k-points) and 21 s (120 k-points) on 4 vCPUs (AMD EPYC).", "r²SCAN single point with band energies (12 atoms, 24 k-points, bands at 49 k-points): 7 s on 16 vCPUs (AMD EPYC).", "r²SCAN single point with band energies (12 atoms, 24 k-points, bands at 15 k-points): 15 s on 4 vCPUs (AMD EPYC).", "r²SCAN+SOC single point with band energies, 6 runs (12 atoms, 24 k-points): from 17 s (bands at 6 k-points) to 2.3 min (bands at 48 k-points) on 16 vCPUs (Intel Xeon), summing to 5.7 min.", "Gaussian-process model of a hybrid's correction to the bands, 3 runs: 1 to 2 s each on 4 vCPUs (AMD EPYC), summing to 5 s.", "HSE06+SOC single point with band energies, 3 runs (12 atoms, 12 k-points, light settings): from 71 s (bands at 9 k-points) to 2.3 min (bands at 12 k-points) on 32 vCPUs, summing to 5.6 min.", "r²SCAN+SOC single point with band energies, 3 runs (12 atoms, 24 k-points, bands at 60 k-points): 53 to 82 s each on 16 vCPUs (Intel Xeon), summing to 3.2 min.", "BoltzTraP2, band interpolation and Boltzmann transport, 3 runs (12 atoms, 9 bands): from 18 s to 25 s (both of those: 320 irreducible k-points) on 4 vCPUs (AMD EPYC), summing to 63 s.", "BoltzTraP2, band interpolation and search for valleys (12 atoms, 9 bands, 146 irreducible k-points): 6 s on 4 vCPUs (AMD EPYC).", "Together these used 5.6 vCPU-hours."]}}